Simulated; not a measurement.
{"formula": "Li3Mg2IrO6", "space_group": "C2/m", "property": "electric field gradients and quadrupole couplings", "method": {"name": "r²SCAN", "program": "dft", "known_error": "These runs use the DFT code's usual PAW data, as the ground state did."}, "notes": ["The gradients are for atoms at rest. Vzz is the tensor's principal value of largest size. A coupling is the size of eQVzz/h, for the isotope's tabulated quadrupole moment Q (Stone, IAEA, INDC(NDS)-0833, 2021). A site's number counts its element's sites in the structure's order.", "Spin–orbit coupling is left out, which can move the gradients at and beside Ir. In our tests it moved some heavy elements' by next to nothing, and Bi's in Bi₂Se₃ by over half.", "The gradients are those of the magnetic state, whose order, uneven filling of the orbitals or slight distortion can give a site a gradient or an asymmetry that the structure's symmetry forbids. Where it makes a site's atoms differ, the largest is given. An NQR line leaves out the hyperfine field of that order, which would split it.", "The gradient at Ir depends on how its open d shell is filled, which spin–orbit coupling, left out here, can change. In our tests on four salts of Fe with nearly degenerate d orbitals, the splittings were mostly 1.6 to 3 times too large.", "The remaining notes are on the crystal's structure and ground state.", "The ground state's two gaps alone don't show whether spin–orbit coupling has inverted the bands.", "With spin–orbit coupling a gap in r²SCAN is usually too narrow, unless the bands are inverted, so it needn't be nearer the real one than the gap without.", "The magnetic orders were compared without spin–orbit coupling, which is strong on Ir, and can change which is lowest.", "r²SCAN can choose the wrong magnetic order, or give one to a crystal that really has none."], "caution": "The crystal's structure or ground state is in some doubt; see the notes after the results.", "values": {"sites": {"Li1": {"Vzz_1e21_V_per_m2": 0.133, "asymmetry": 0.2, "isotope": "7Li", "quadrupole_coupling_size_MHz": 0.128, "highest_NQR_line_MHz": 0.065}, "Li2": {"Vzz_1e21_V_per_m2": -0.081, "asymmetry": 0.63, "isotope": "7Li", "quadrupole_coupling_size_MHz": 0.078, "highest_NQR_line_MHz": 0.041}, "Mg": {"Vzz_1e21_V_per_m2": 0.29, "asymmetry": 0.32, "isotope": "25Mg", "quadrupole_coupling_size_MHz": 1.38, "highest_NQR_line_MHz": 0.407}, "Ir": {"Vzz_1e21_V_per_m2": 23.1, "asymmetry": 0.01, "Vzz_axis": "towards a neighbouring O", "isotope": "191Ir", "quadrupole_coupling_size_MHz": 456, "highest_NQR_line_MHz": 228}, "O1": {"Vzz_1e21_V_per_m2": 6.66, "asymmetry": 0.03, "isotope": "17O", "quadrupole_coupling_size_MHz": 4.13, "highest_NQR_line_MHz": 1.24}, "O2": {"Vzz_1e21_V_per_m2": 8.94, "asymmetry": 0.36, "isotope": "17O", "quadrupole_coupling_size_MHz": 5.54, "highest_NQR_line_MHz": 1.62}}}, "structure": {"cell": {"a": 5.121, "b": 8.94, "c": 5.092, "beta": 109.22}, "sites": [["Li", "2a", 0, 0, 0], ["Li", "4g", 0, 0.331, 0], ["Mg", "4h", 0, 0.1691, 0.5], ["Ir", "2d", 0, 0.5, 0.5], ["O", "4i", 0.2592, 0, 0.7254], ["O", "8j", 0.2377, 0.3388, 0.7341]], "relaxed_in": "r²SCAN", "starting_structure": "a calculated one, made by putting other elements into a structure from the Materials Project or the Crystallography Open Database and relaxing it with the learned potential PET-OMat"}, "ground_state": {"method": "r²SCAN", "program": "dft", "energy_above_hull_meV_per_atom": 12, "magnetic_order": "antiferromagnetic"}, "notes_on_the_results": {"notes": ["By Löwdin's projections in the DFT code, Ir's d orbitals hold 6.82 electrons, and dxy + dx²−y² − (dxz + dyz)/2 − dz² is +0.44, with z along the axis of Vzz. These counts move charge from anions to cations, so they compare only between sites with like neighbours, and to about 0.03 electron. A positive imbalance makes Vzz more positive, but uneven p orbitals, which aren't counted, often outweigh it.", "The gradient at Ir is less sure than the known error says.", "The remaining notes are on the crystal's structure and ground state.", "Without a U, the gap in r²SCAN of a compound with moments on an open d shell can be several times too narrow.", "By the formula's charges, its Ir has four 5d electrons, and in an octahedron spin–orbit coupling usually leaves such an ion with no moment (J = 0). So the real crystal may well have no moments on Ir, and no order of them. In our tests K₂OsBr₆ and Ba₂YIrO₆ kept their moments even with the coupling, though both are really non-magnetic (Warzanowski et al., doi:10.1103/PhysRevB.108.125120, 2023; and Hammerath et al., arXiv:1707.06027, 2017)."]}, "run_times": {"this_property": ["r²SCAN single point with electric field gradients (24 atoms, 500 k-points, spin-polarised): 36 s on 16 vCPUs (Intel Xeon).", "r²SCAN single point (24 atoms, 500 k-points, spin-polarised): 64 s on 16 vCPUs (Intel Xeon).", "Together these used 27 vCPU-minutes."]}}